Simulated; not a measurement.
{"formula": "Mg2InOsO6", "space_group": "R3", "property": "magnetic ground state among collinear orders", "method": {"name": "r²SCAN", "program": "dft", "known_error": "On insulators without a U in our tests, it told rightly whether a magnet has a net moment or is an antiferromagnet in 124 of 135, missed measured ordered moments by 0.4 μB on average, and gave an order to 9 of 22 that really have none. Its competing phases and elements may have used any of our builds. Put on one zero, their energies agreed within 0.13 meV per atom in nine of ten, but about one magnetic run in fifty ended in another state."}, "notes": ["The moments are spins alone, and a site's is that within a sphere whose radius is about 0.4 of its atom's shortest bond. That holds only a third to three quarters of a 4d or 5d ion's spin.", "A label such as O1 counts that element's sites, in the structure's order.", "The values with spin–orbit coupling rest on a further run, with no atom moved and the spins started along c. All the others leave it out.", "With spin–orbit coupling a gap in r²SCAN is usually too narrow, so it needn't be nearer the real one than the gap without.", "The magnetic orders were compared without spin–orbit coupling, which is strong on Os, and can change which is lowest."], "caution": "Some of these results are doubtful; see the notes after them.", "structure": {"cell": {"a": 5.219, "c": 14.04}, "sites": [["Mg", "3a", 0, 0, 0], ["Mg", "3a", 0, 0, 0.4934], ["In", "3a", 0, 0, 0.2091], ["Os", "3a", 0, 0, 0.6979], ["O", "9b", 0.0103, 0.7147, 0.6061], ["O", "9b", 0.0265, 0.339, 0.7664]], "relaxed_in": "r²SCAN", "starting_structure": "a calculated one from the Alexandria database"}, "values": {"magnetic_order": "antiferromagnetic", "kind_of_order_is_decided_in_this_method": true, "net_moment_μB_per_formula_unit": 0.0, "site_moments_μB": {"Os": [1.39, -1.39], "O1": [0.06, -0.06], "O2": [0.13, -0.13]}, "with_spin_orbit": {"sizes_of_spin_moments_μB": {"Os": 1.34}}, "without_it_on_the_same_k_points": {"sizes_of_spin_moments_μB": {"Os": 1.39}}, "list_of_orders": [{"order": "the ground state's order (spins opposed in 2/3 of the Os–Os pairs at 5.22 Å and 2/3 at 5.57 Å)", "energy_meV_per_magnetic_atom": -24}, {"order": "spins opposed in 2/3 of the Os–Os pairs at 5.22 Å and 1/3 at 5.57 Å", "energy_meV_per_magnetic_atom": -21}, {"order": "spins opposed in none of the Os–Os pairs at 5.22 Å and all at 5.57 Å", "energy_meV_per_magnetic_atom": -10.1}, {"order": "parallel spins", "energy_meV_per_magnetic_atom": 0}]}, "ground_state": {"method": "r²SCAN", "program": "dft", "energy_above_hull_meV_per_atom": 33}, "notes_on_the_results": {"notes": ["By their coarse meshes of k-points, the list's energies can be several meV off.", "Spins are opposed in 2/3 of the Os–Os pairs at 5.22 Å and in 2/3 at 5.57 Å. The spins form alternating (012) layers, 3.8 Å apart.", "This is the lowest state found from five collinear starts. The list's distances and energies, per Os, are from rougher runs with fewer k-points, on the structure relaxed from parallel spins. With the two compared states relaxed and with the full k-points, this state lies 24 meV per Os below parallel spins. The list leaves out the state without moments, which lies at +987.", "Without a U, the gap in r²SCAN of a compound with moments on an open d shell can be several times too narrow."]}}